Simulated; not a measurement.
{"formula": "Y2O3", "space_group": "Ia-3", "property": "relaxed structure and ground state", "method": {"name": "PBE0", "program": "dft", "in_general": "The crystal is relaxed with density functional theory in a plane-wave PAW code, using PBE0, a hybrid functional with a quarter of exact exchange, with spin. DFT starts from a learned potential's guess (PET-MAD or PET-OMat) where that lies near the starting structure, and from the starting structure too where the guess goes far. A few collinear magnetic orders are tried wherever a moment survives, and the relaxation keeps the starting symmetry unless such an order lowers it. All this is at 0 K, for perfectly ordered crystals, without zero-point energy, spin–orbit coupling, a Hubbard U or long-range dispersion forces. Here r²SCAN relaxes each crystal first and searches its magnetic orders. PBE0 then relaxes it again on a coarser k-mesh, and its energy is corrected to the usual mesh by the change that r²SCAN shows between the two. In HSE06, where we tested it, that leaves an error of about 2 meV per atom in an insulator, and up to 20 in a metal. Where both functionals give a crystal no moments and a gap of over 0.15 eV, and r²SCAN shows that the coarser mesh displaces its structure, that is corrected in the same way."}, "values": {"volume_Å3_per_atom": 14.84, "density_g_per_cm3": 5.05, "formation_energy_eV_per_atom": -3.737, "band_gap_eV": 6.4, "least_direct_gap_eV": 6.43, "magnetic_order": "none"}, "structure": {"cell": {"a": 10.589}, "sites": [["Y", "8a", 0, 0, 0], ["Y", "24d", 0.2828, 0, 0.25], ["O", "48e", 0.0984, 0.1405, 0.6301]], "relaxed_in": "PBE0", "starting_structure": "a measured one from the Crystallography Open Database", "before_relaxation": {"space_group": "Ia-3", "cell": {"a": 10.604}, "sites": [["Y", "8a", 0, 0, 0], ["Y", "24d", 0.2824, 0, 0.25], ["O", "48e", 0.0985, 0.1405, 0.6306]]}}, "measured": ["Measured at 295 K: a = 10.604 Å (Ferreira et al., Journal of Synchrotron Radiation, 2005; COD 1513300). The relaxed volume is 0.4% smaller. In the measured cell, the relaxed fractional coordinates put every atom within 0.01 Å of its measured place."], "notes_on_the_results": {"notes": ["Relaxed Y₂O₃: space group Ia-3, 40 atoms in the primitive cell, 14.84 Å³ per atom, 5.05 g/cm³", "Neighbours: Y1 has 6 O at 2.28 Å [YO₆ octahedron, angles 80 to 100°]. Y2 has 6 O (2 at 2.25, 2 at 2.27 and 2 at 2.33 Å). O has 4 Y at 2.25 to 2.33 Å. The shortest Y–Y distance is 3.51 Å.", "Formation energy: −3.737 eV per atom, from hcp Y (space group P6_3/mmc, ferromagnetic in the lowest state that our search found in PBE0, unlike the real metal) and O₂ molecules.", "Magnetism: no moments.", "r²SCAN had relaxed the crystal to 14.93 Å³ per atom.", "Band gap (PBE0): 6.40 eV, indirect, from a point near k = (0.53, 0, 0) to Γ. The least direct gap is 6.43 eV, at Γ. On this structure r²SCAN's gap is 4.70 eV, and its least direct gap is 4.73 eV. Here k is in the reciprocal axes of the conventional cell."]}, "run_times": {"this_calculation": ["The learned potential PET-MAD, first guess at the structure, which DFT may not use (40 atoms): 13 s on 4 vCPUs (AMD EPYC).", "r²SCAN single point, 3 runs (40 atoms): from 10 s (2×2×2 k-mesh) to 53 s (3×3×3 k-mesh, spin-polarised) on 4 vCPUs, summing to 78 s.", "r²SCAN single point (40 atoms, 4×4×4 k-mesh): 5 s on 16 vCPUs (AMD EPYC).", "r²SCAN relaxation (40 atoms, 3×3×3 k-mesh, 4 steps): 12 s on 16 vCPUs (AMD EPYC).", "PBE0 relaxation (40 atoms, 2×2×2 k-mesh, 5 steps): 4.0 min on 16 vCPUs (AMD EPYC).", "r²SCAN single point with band energies, 2 runs (40 atoms, 3×3×3 k-mesh): 7 s (bands at 12 k-points) and 13 s (bands at 26 k-points) on 16 vCPUs (AMD EPYC).", "PBE0 single point with band energies (40 atoms, 2×2×2 k-mesh, bands at 1 k-point): 56 s on 16 vCPUs (AMD EPYC).", "Together these used 94 vCPU-minutes."]}}